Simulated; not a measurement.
{"formula": "CaLaMnNbO6", "space_group": "Pc", "property": "electric field gradients and quadrupole couplings", "method": {"name": "r²SCAN+U (U = 1.7 eV on Mn)", "program": "dft", "known_error": "In our tests on 74 crystals, none a known magnet or with a U, 83 quadrupole couplings lay typically 10% from the measured ones, but small ones can be far off, and in four salts with nearly degenerate d orbitals Fe's Mössbauer splittings were mostly 1.6 to 3 times too large."}, "notes": ["The gradients are for atoms at rest. Vzz is the tensor's principal value of largest size. A coupling is the size of eQVzz/h, for the isotope's tabulated quadrupole moment Q (Stone, IAEA, INDC(NDS)-0833, 2021). A site's number counts its element's sites in the structure's order.", "The gradients are those of the magnetic state, whose order, uneven filling of the orbitals or slight distortion can give a site a gradient or an asymmetry that the structure's symmetry forbids. Where it makes a site's atoms differ, the largest is given. An NQR line leaves out the hyperfine field of that order, which would split it.", "The remaining notes are on the crystal's structure and ground state.", "In our tests on oxides of divalent Mn or Ni, the gap in r²SCAN with a U was mostly too narrow, by up to 1.8 eV.", "r²SCAN+U can choose the wrong magnetic order, or give one to a crystal that really has none."], "caution": "Some of these results are doubtful; see the notes after them.", "values": {"sites": {"Ca": {"Vzz_1e21_V_per_m2": 3.85, "asymmetry": 0.97, "isotope": "43Ca", "quadrupole_coupling_size_MHz": 3.8, "highest_NQR_line_MHz": 0.731}, "La": {"Vzz_1e21_V_per_m2": 20.2, "asymmetry": 0.73, "isotope": "139La", "quadrupole_coupling_size_MHz": 101, "highest_NQR_line_MHz": 20.4}, "Mn": {"Vzz_1e21_V_per_m2": 6.19, "asymmetry": 0.1, "isotope": "55Mn", "quadrupole_coupling_size_MHz": 49.4, "highest_NQR_line_MHz": 14.8}, "Nb": {"Vzz_1e21_V_per_m2": 9.93, "asymmetry": 0.2, "Vzz_axis": "at 16° to its shortest bond (to O)", "isotope": "93Nb", "quadrupole_coupling_size_MHz": 76.8, "highest_NQR_line_MHz": 12.8}, "O1": {"Vzz_1e21_V_per_m2": 2.79, "asymmetry": 0.11, "isotope": "17O", "quadrupole_coupling_size_MHz": 1.73, "highest_NQR_line_MHz": 0.517}, "O2": {"Vzz_1e21_V_per_m2": 2.64, "asymmetry": 0.53, "isotope": "17O", "quadrupole_coupling_size_MHz": 1.63, "highest_NQR_line_MHz": 0.466}, "O3": {"Vzz_1e21_V_per_m2": 3.08, "asymmetry": 0.18, "isotope": "17O", "quadrupole_coupling_size_MHz": 1.9, "highest_NQR_line_MHz": 0.568}, "O4": {"Vzz_1e21_V_per_m2": 1.31, "asymmetry": 0.94, "isotope": "17O", "quadrupole_coupling_size_MHz": 0.813, "highest_NQR_line_MHz": 0.217}, "O5": {"Vzz_1e21_V_per_m2": 3.02, "asymmetry": 0.41, "isotope": "17O", "quadrupole_coupling_size_MHz": 1.87, "highest_NQR_line_MHz": 0.544}, "O6": {"Vzz_1e21_V_per_m2": -0.46, "asymmetry": 0.66, "isotope": "17O", "quadrupole_coupling_size_MHz": 0.284, "highest_NQR_line_MHz": 0.079}}}, "structure": {"cell": {"a": 6.045, "b": 6.23, "c": 9.45, "beta": 129.16}, "sites": [["Ca", "2a", 0, 0.1552, 0], ["La", "2a", 0.4985, 0.1495, 0.4985], ["Mn", "2a", 0.2357, 0.3102, 0.7517], ["Nb", "2a", 0.8103, 0.3007, 0.2485], ["O", "2a", 0.0195, 0.0548, 0.7564], ["O", "2a", 0.1034, 0.2274, 0.5031], ["O", "2a", 0.1359, 0.3812, 0.2483], ["O", "2a", 0.5413, 0.1103, 0.2378], ["O", "2a", 0.6109, 0.2273, 0.9927], ["O", "2a", 0.6988, 0.424, 0.7496]], "relaxed_in": "r²SCAN+U (U = 1.7 eV on Mn)", "starting_structure": "a calculated one from the Alexandria database"}, "ground_state": {"method": "r²SCAN+U", "program": "dft", "energy_above_hull_meV_per_atom": 50, "magnetic_order": "antiferromagnetic"}, "notes_on_the_results": {"notes": ["By Löwdin's projections, Nb's d orbitals hold 3.11 electrons, and dxy + dx²−y² − (dxz + dyz)/2 − dz² is −0.05, with z along the axis of Vzz. These counts move charge from anions to cations, so they compare only between sites with like neighbours, and to about 0.03 electron. A positive imbalance makes Vzz more positive, but uneven p orbitals, which aren't counted, often outweigh it.", "Where the asymmetry is near 1, Vzz's sign and axis say little.", "The remaining notes are on the crystal's structure and ground state.", "The crystal lies 50 meV per atom above another structure of this formula, one from the Materials Project in space group Pc too but with its atoms arranged differently."]}, "run_times": {"this_property": ["r²SCAN+U single point with electric field gradients (40 atoms, 75 k-points, spin-polarised): 96 s on 16 vCPUs (AMD EPYC).", "r²SCAN+U single point (40 atoms, 75 k-points, spin-polarised): 5.2 min on 16 vCPUs (Intel Xeon).", "Together these used 1.8 vCPU-hours."]}}